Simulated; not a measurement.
{"formula": "BaHfWN4", "space_group": "P2_1/m", "property": "refractive index and optical absorption", "method": {"name": "r²SCAN by independent particles, moved to HSE06's gap, without excitons, local fields, phonons or spin–orbit coupling", "program": "dft", "known_error": "In our tests on 54 crystals with direct gaps over 1.2 eV, it missed the refractive index measured below the gap by 3% on average, while Abbe numbers were about a quarter too high, and absorption near the edge was often only half the measured."}, "notes": ["If p, d or f levels of W form a band edge, spin–orbit coupling mixes them, which can brighten a weak or forbidden transition, though not one that parity forbids, and can shrink the spread between polarisations.", "The onsets share the error of HSE06's gap. In our tests on 150 semiconductors to which it gave 1 to 4 eV, HSE06 missed the measured gap by 0.3 eV on average, and was up to about 1 eV too narrow in ionic ones.", "Coordinates of k are in the reciprocal axes of the conventional cell.", "The remaining notes are on the crystal's structure and ground state.", "The gap in r²SCAN is typically 20 to 30% too narrow, by our tests."], "values": {"refractive_index_at_long_wavelengths": 2.43, "electronic_permittivity": 5.92, "refractive_index_at_589_nm": 2.55, "refractive_index_at_589_nm_by_polarisation": {"along b": 2.46, "nearly perpendicular to the ab plane": 2.51, "at 5° from a": 2.68}, "birefringence_at_long_wavelengths": 0.203, "birefringence_at_589_nm": 0.22, "abbe_number": 15, "onset_of_direct_absorption_at_1_per_μm_eV": 3.06, "onset_above_band_gap_eV": 0.03, "onset_of_direct_absorption_at_10_per_μm_eV": 3.88, "direct_absorption_at_589_nm_per_μm": 0, "efficiency_of_an_ideal_solar_cell_0.5_μm_thick_by_direct_absorption_percent": 3.2}, "structure": {"cell": {"a": 5.732, "b": 5.887, "c": 7.403, "beta": 108.99}, "sites": [["Ba", "2e", 0.2188, 0.25, 0.4399], ["Hf", "2e", 0.3211, 0.25, 0.9681], ["W", "2e", 0.7738, 0.25, 0.8477], ["N", "2e", 0.0061, 0.25, 0.0779], ["N", "2e", 0.975, 0.25, 0.6949], ["N", "4f", 0.4579, 0.5124, 0.1746]], "relaxed_in": "r²SCAN", "starting_structure": "a calculated one from the Alexandria database"}, "ground_state": {"method": "r²SCAN", "program": "dft", "energy_above_hull_meV_per_atom": 72, "magnetic_order": "none"}, "notes_on_the_results": {"notes": ["Every transition is moved up by 0.65 eV, which makes the least direct gap 3.05 eV, as in HSE06. That is also its band gap, to within 0.02 eV.", "The transition across r²SCAN's least direct gap, at a point near k = (0.42, 0, −0.08), is weak: its Kane energy 2|p|²/m is 0.29 eV, as a mean over polarisations. The first transition at that point whose mean Kane energy is 1 eV or more lies 0.86 eV higher.", "Some polarisation reaches 1 per μm at 3.05 eV, and at 3.62 eV all of them do, a spread of 0.57 eV. The first polarisation lies along b and the last at 5° from a, 90° apart.", "Up to 10 eV, the mean ε₂, smoothed by 0.1 eV, has peaks of 6.8 at 5.1 eV and 7.0 at 6.0 eV.", "Sunlight (AM1.5G) offers 1.7 mA/cm² above the band gap of 3.04 eV, of which a film 500 nm thick on a mirror, with no reflection at its front, absorbs 1.3. With only the radiative loss of a perfect absorber with that gap, a film's efficiency would be 3.2%."]}, "run_times": {"this_property": ["HSE06 single point with band energies (14 atoms, 40 k-points, bands at 5 k-points): 22 s on 16 vCPUs (AMD EPYC).", "r²SCAN single point with independent-particle optics (14 atoms, 72 k-points, 36-point k-mesh for the optics, 148 bands, k·p interpolation between the k-points): 66 s on 4 vCPUs (AMD EPYC).", "r²SCAN single point with independent-particle optics (14 atoms, 72 k-points, 1 k-point for the optics, 52 empty bands): 27 s on 4 vCPUs (AMD EPYC).", "Together these used 12 vCPU-minutes."]}}